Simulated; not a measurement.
{"formula": "Dy2O3", "space_group": "Ia-3", "property": "point defect", "of": {"defect": "interstitial O"}, "method": {"name": "r²SCAN supercell at one k-point, searched from several starting structures in PBEsol, corrected for its size, and set against HSE06's band edges, with the energies of the states that are stable or nearly so from a larger supercell of 160 atoms", "program": "VASP 6.6.1, with our DFT code for the band edges and the permittivity, and pydefect 0.10.1 for the correction", "known_error": "This sort of defect wasn't checked systematically, but donors' levels deeper than 0.1 eV were 0.4 eV from measured ones on average, and anion vacancies' 0.6 eV; formation energies were 0.5 eV off for Schottky and Frenkel pairs, nearly all in halides, and a like calculation of neutral oxygen vacancies was 0.8 eV off; those tests had no larger supercell."}, "notes": ["Aligned by the mean electrostatic potential, HSE06's valence-band top lies 0.71 eV below r²SCAN's, and its conduction-band bottom 0.25 eV above r²SCAN's, whose gap is 4.52 eV with the supercell's settings. The 4f electrons of Dy are held in the core, so any band edge, level or trapping that they would bring is left out. Unless it is said below, a deep level stays put while those edges move, so its depth changes by that edge's shift.", "Each charge's spin was chosen in PBEsol, at a k-point that splits degenerate levels, so a higher one may be the true one. Only its likeliest places were calculated, so a lower one may have been missed. Only the nearest neighbours are listed, so longer bonds may be left out. HSE06 often makes so wide a gap too narrow, by a few tenths of an eV or, in the widest, by over 2 eV, so levels may lie further from one edge or both than is given, and one just inside the true gap may be missed. The edges' error also passes into the formation energies of charged states, and of those with a shallow or localised carrier.", "The remaining notes are on the crystal's structure and ground state.", "Dy is calculated as trivalent, with its 4f electrons held in the core, so their moment and levels are left out. Its PAW file is pslibrary's, regenerated with an added f projector that was set by agreement with VASP.", "The gap in r²SCAN is usually too narrow, but the 4f levels that are left out, above all Pr's and Tb's, can really lie inside a wide gap, and make the real one narrower still."], "caution": "Some of these results are doubtful; see the notes after them.", "values": {"host_band_gap_eV": 5.48, "stable_charges": [1, 0, -2], "transition_levels": [{"charges": "+1/0", "above_valence_band_eV": 0.73, "below_conduction_band_eV": 4.76}, {"charges": "0/-2", "above_valence_band_eV": 1.85, "below_conduction_band_eV": 3.64}], "formation_energy_with_fermi_level_at_valence_band_top_eV": {"+1": 1.26, "0": 1.99, "-1": 3.97, "-2": 5.68}, "formation_energy_with_fermi_level_in_mid_gap_eV": 0.2, "growth_for_these_energies": {"favours_the_defect": "most", "chemical_potentials_from_elements_at_0_K_eV": {"O": -1.1}, "in_equilibrium_with": ["O₂ gas at 1000 K and 1 bar"]}, "opposite_growth": {"chemical_potentials_from_elements_at_0_K_eV": {"O": -6.52}, "in_equilibrium_with": ["elemental Dy"], "adds_to_formation_energy_eV": 5.42}, "unpaired_electrons": {"+1": 1, "0": 0, "-2": 0}, "capture_of_a_carrier": {"charge_before": 0, "captures": "electron", "zero_phonon_line_eV": 3.5, "relaxation_energy_eV": 3.75, "mean_phonon_energy_meV": null, "huang_rhys_factor": null, "classical_barrier_to_nonradiative_capture_eV": null, "emission_peak_if_radiative_eV": null, "emission_width_at_300_K_eV": null}}, "structure": {"cell": {"a": 10.598}, "sites": [["Dy", "8a", 0, 0, 0], ["Dy", "24d", 0.2825, 0, 0.25], ["O", "48e", 0.0986, 0.141, 0.6295]], "relaxed_in": "r²SCAN", "starting_structure": "a calculated one from the Materials Project"}, "ground_state": {"method": "r²SCAN", "program": "our DFT code", "energy_above_hull_meV_per_atom": 0, "magnetic_order_without_4f_moments": "none"}, "notes_on_the_results": {"notes": ["Charges from +2 to −2 were calculated, in a supercell of 80 atoms whose images lie 10.6 Å apart. There, at one mean-value k-point, away from Γ, VASP relaxed 22 defect structures with PBEsol, and then, with r²SCAN, the best at each charge that the defect held. A relaxation stops, often at its first step in the second functional, once it is predicted to gain under 4 meV more in the first or 8 meV in the second, and that gain is counted. One that runs out of steps may have up to 50 meV left. The size correction (after Kumagai and Oba) uses a static permittivity of 12.8.", "With r²SCAN, VASP also relaxed the states that are stable or nearly so in a larger supercell, of 160 atoms whose images lie 15.0 Å apart, and corrected them likewise. That changed their energies by +0.01 eV at +1, −0.01 eV at 0, −0.09 eV at −1 and −0.13 eV at −2. The results include those changes, while the structures, the relaxation that follows a capture and any other state's energy are the first cell's. Counting from the valence-band top, the first cell alone gave (+1/0) at 0.74 eV; (0/−2) at 1.91 eV. A still larger cell might move the formation energy by up to as much again, either way.", "The level (0/−2) takes more than one electron at once (negative U), and there the charge −1 lies 0.14 eV higher.", "At a charge of −2, it has 4 Dy at 2.21 Å and 6 O at 2.61 to 2.66 Å. At a charge of 0, it has 1 O at 1.50 Å. At a charge of +1, with one unpaired electron and 70% of the atoms' spin on three O, it has 1 O at 1.44 Å.", "From its element at 0 K, whatever else that would form, it costs 1.10 eV less.", "At a charge of 0 the defect can capture an electron from the conduction-band bottom, which frees 3.50 eV. The atoms then rearrange, by 14.7 amu^½ Å in mass-weighted distance, and give 3.75 eV to phonons, which is more than that, so it gives off no light. Of that relaxation, 0.22 eV is the correction for the cell's size, mostly for the ions' polarisation beyond it. The motion and its forces are only those within the cell. An atom moves by 1.5 Å or more, so that distance is too long if a like site lies nearer. By the forces that set off that motion, the phonons' mean energy is 36 meV, and so the Huang–Rhys factor is 104. The two states' parabolas cross 0.00 eV up, which is the classical barrier to capture without light. Any error in HSE06's gap passes into these energies. This capture is at the level (0/−1), 1.99 eV above the valence-band top and 3.50 eV below the conduction-band bottom. That isn't among the levels above, since the state at a charge of −1 misses being stable by 0.14 eV where it comes nearest. In that state, with one unpaired electron and 55% of the atoms' spin on one O, it has 4 Dy at 2.27 to 2.41 Å and 6 O at 2.44 to 2.66 Å. One pair of parabolas doesn't describe so long a move, so the phonons' energy, the Huang–Rhys factor and the barrier can't be trusted. In our tests in GaN, this method's emission peaks were 0.15 to 0.9 eV too low.", "With the Fermi level at the valence-band top, the formation energy is 2.41 eV at a charge of +2. By these runs that charge is never stable, and in a larger cell the defect may not keep it.", "O₂ is taken as no richer than at 1000 K and 1 bar, and all else is at 0 K. With the Fermi level less than 2.64 eV below the conduction-band bottom its energy is below zero, so it would form until it had pushed the Fermi level back.", "The remaining notes are on the crystal's structure and ground state.", "Only estimates put some other structures of this formula higher, so one may still be lower. They rest partly on a stored DFT result in VASP's r²SCAN+rVV10, shifted by a fit to the scale of our DFT code's r²SCAN, and partly on a structure that a learned potential relaxed, and DFT didn't."]}, "run_times": {"this_property": ["Our DFT code, r²SCAN single point (40 atoms, 3×3×3 k-mesh): 10 s on 4 vCPUs (AMD EPYC).", "Our DFT code, HSE06 single point with band energies (40 atoms, 2×2×2 k-mesh, bands at 2 k-points): 2.6 min on 16 vCPUs (AMD EPYC).", "Our DFT code, r²SCAN single point with band energies (40 atoms, 32 k-points, bands at 4 k-points): 18 s on 4 vCPUs (AMD EPYC).", "Our DFT code, r²SCAN DFPT Γ-point phonons, permittivity and Born charges with their ground state (40 atoms, 3×3×3 k-mesh): 9.3 min on 16 vCPUs (AMD EPYC).", "pydefect, finite-size charge corrections, 24 runs: 2 to 3 s each on 4 vCPUs, summing to 58 s.", "Its runs, timed or not, include those on the perfect crystal, and any on an element, but not those behind its hull of competing phases."]}}